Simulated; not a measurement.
{"formula": "Np(SO4)2", "space_group": "C2/m", "property": "magnetic ground state among collinear orders", "method": {"name": "r²SCAN+U (U = 1 eV on Np)", "program": "dft", "known_error": "Our tests don't give its error for the magnetic order of a compound of Np or Pu, and it can choose the wrong order, or give one to a crystal that really has none."}, "notes": ["The moments are spins alone, and a site's is that within a sphere whose radius is about 0.4 of its atom's shortest bond.", "The values with spin–orbit coupling rest on a further run, with no atom moved and the spins started along c. All the others leave it out. A small change in an actinide's spin doesn't show that the coupling matters little.", "The moments on neptunium are the spins alone, without the orbital moment, which opposes the spin and is usually as large or larger. The real moments on neptunium, and their order, may be quite different, or they may vanish."], "caution": "Some of these results are doubtful; see the notes after them.", "values": {"magnetic_order": "ferromagnetic", "kind_of_order_is_decided_in_this_method": false, "net_moment_μB_per_formula_unit": 3.0, "magnetisation_T": 0.27, "site_moments_μB": {"Np": 2.7}, "with_spin_orbit": {"sizes_of_spin_moments_μB": {"Np": 2.58}, "net_spin_moment_μB_per_formula_unit": 2.88}, "without_it_on_the_same_k_points": {"sizes_of_spin_moments_μB": {"Np": 2.7}, "net_spin_moment_μB_per_formula_unit": 3.0}, "list_of_orders": [{"order": "parallel spins", "energy_meV_per_magnetic_atom": 0}, {"order": "spins opposed in none of the Np–Np pairs at 5.16 Å, all at 5.43 Å and all at 5.61 Å", "energy_meV_per_magnetic_atom": 0.0}, {"order": "spins opposed in all of the Np–Np pairs at 5.16 Å, half at 5.43 Å and none at 5.61 Å", "energy_meV_per_magnetic_atom": 0.1}, {"order": "spins opposed in none of the Np–Np pairs at 5.16 Å, all at 5.43 Å and none at 5.61 Å", "energy_meV_per_magnetic_atom": 0.1}]}, "structure": {"cell": {"a": 9.559, "b": 5.155, "c": 5.611, "beta": 110.03}, "sites": [["Np", "2a", 0, 0, 0], ["S", "4i", 0.2023, 0, 0.6919], ["O", "4i", 0.1612, 0, 0.4124], ["O", "4i", 0.3646, 0, 0.8072], ["O", "8j", 0.1327, 0.2249, 0.7755]], "relaxed_in": "r²SCAN+U (U = 1 eV on Np)", "starting_structure": "a calculated one from the Open Quantum Materials Database"}, "ground_state": {"method": "r²SCAN+U", "program": "dft", "energy_above_hull_meV_per_atom": 0}, "notes_on_the_results": {"notes": ["By their coarse meshes of k-points, the list's energies can be several meV off.", "The lowest orders that were compared lie within 1 meV per magnetic atom of each other, so in this method the crystal would order only below about 10 K, if at all, unless other pairs of spins couple more strongly.", "The magnetic order is undecided, since the lowest states are too close to rank with confidence. One of them has opposed spins and no net moment, and the values are for another.", "This is the lowest state found from seven collinear starts. The list's distances and energies, per Np, are from rougher runs with fewer k-points, on the structure relaxed from parallel spins. With the full k-points, and relaxed only where that promised a gain, the best other state lies 0.1 meV per Np higher. The gap depends on the order: in r²SCAN+U and on the same k-points, another state, with opposed spins and no net moment, has a gap that is 0.22 eV wider. The list leaves out further states, from +0.2 up.", "The electrons with a U may settle in several states, and this is the lowest that a search found in this cell."]}}